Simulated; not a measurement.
{"formula": "Mg2MoB6", "space_group": "P6/mmm", "property": "magnetic moments under pressure", "method": {"name": "r²SCAN, from cells of slightly less and more volume with the shape and atoms relaxed, at 0 K", "program": "dft", "known_error": "In our tests of r²SCAN on three strongly magnetic metals, the net moment's fall with pressure was within 12% of the measured one in two of them, but three times too small in YFe₂, and in 29 crystals whose d ln m/d ln V was 1 or more, another meta-GGA found no magnetic order in half, and typically differed by a factor of two in the rest."}, "caution": "The crystal's structure or ground state is in some doubt; see the notes after the results.", "values": {"log_moment_slope_with_log_volume": 3.79, "hydrostatic_bulk_modulus_GPa": 195}, "structure": {"cell": {"a": 5.295, "c": 3.342}, "sites": [["Mg", "2c", "1/3", "2/3", 0], ["Mo", "1a", 0, 0, 0], ["B", "6k", 0.3295, 0, 0.5]], "relaxed_in": "r²SCAN", "starting_structure": "a calculated one from the Alexandria database"}, "ground_state": {"method": "r²SCAN", "program": "dft", "energy_above_hull_meV_per_atom": 0, "magnetic_order": "antiferromagnetic"}, "notes_on_the_results": {"notes": ["With 2% less and more volume (steps of 0.02 in ln V), and the shape and atoms relaxed, in the same magnetic order, the pressure changes by +4.04 and −3.77 GPa, which is a bulk modulus of 195 GPa. Each 1% of volume changes a by 0.27% and c by 0.45%.", "The integral of the spin density's size, which is 0.09 μB per atom, changes by −8.49% when squeezed and by +6.68% when stretched, so d ln m/d ln V is 3.79.", "The remaining notes are on the crystal's structure and ground state.", "Only some starts reach its moments, and DFT often gives such a metal moments that the real one lacks, so this one's may not be real."]}, "run_times": {"this_property": ["r²SCAN relaxation in a fixed cell, 6 runs (36 atoms, 280 k-points, spin-polarised): from 35 s to 1.9 min (both of those: 3 steps) on 16 vCPUs, summing to 8.9 min."]}}